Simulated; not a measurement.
{"formula": "PdPtCuAl", "space_group": "F-43m", "property": "Bader charges", "method": {"name": "r²SCAN, with Bader's analysis of the density", "program": "our DFT code", "known_error": "In our tests on over 100 crystals, our DFT code's and VASP's mean charges of an element differed by 0.01 e in the median, and by about 0.3 e at most, in perchlorates, where our DFT code's match a calculation with all the electrons."}, "notes": ["A Bader charge is not an oxidation state: in a salt it's usually smaller, and in an alloy it also counts how the atoms share the space.", "Our own script averages the atoms' charges, and gives any maximum of the density on a bond between two like atoms of a non-metal or metalloid to those atoms.", "Electrons between the atoms, as in an electride, count as an atom's unless the density has a maximum there.", "The values leave out spin–orbit coupling."], "values": {"mean_charges_e": {"Pd": -0.77, "Pt": -1.57, "Cu": 0.28, "Al": 2.06}, "mean_basin_volumes_Å3": {"Pd": 17.3, "Pt": 21.5, "Cu": 10.4, "Al": 5.4}}, "structure": {"cell": {"a": 6.023}, "sites": [["Pd", "4a", 0, 0, 0], ["Pt", "4b", 0.5, 0.5, 0.5], ["Cu", "4c", 0.25, 0.25, 0.25], ["Al", "4d", 0.75, 0.75, 0.75]], "relaxed_in": "r²SCAN", "starting_structure": "a calculated one from the Alexandria database"}, "ground_state": {"method": "r²SCAN", "program": "our DFT code", "energy_above_hull_meV_per_atom": 6, "magnetic_order": "none"}, "run_times": {"this_property": ["Our DFT code, r²SCAN single point with Bader charges (4 atoms, 16×16×16 k-mesh): 11 s on 4 vCPUs (AMD EPYC)."]}}